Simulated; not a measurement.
{"film": "amorphous Si₃N₄", "guest": "Re", "charge": "0", "method": "Plane-wave PAW DFT in our DFT code, at Γ, in fixed periodic cells with one added atom of the guest. Many starts were proposed by a learned potential, and r²SCAN found every structure here, with a cutoff of 330 eV, coarse grids and a held total spin. Energies are single points at those structures, with a free spin and the program's search for lower electronic states, in r²SCAN, r²SCAN+rVV10 and PBEsol at 570 eV, and in HSE06 and DD-PBE0 at 510 eV. (The cutoffs are smooth, and the program's warnings quote their upper ends, 10% higher.) Another method may prefer another site, spin or path than r²SCAN's. DD-PBE0 is PBE0 with 1/ε∞ of exact exchange, here 0.24. A full shell with a wide gap was tested for a magnetic state only in r²SCAN. There is no spin–orbit coupling, and no thermal or zero-point term. A cell's highest filled and lowest empty Kohn–Sham levels are given where they lie at the guest, shifted for its images, which can put them outside the gap.", "cells": "The film is modelled by 6 periodic cells, with no surface, which were chosen from 32 for a low energy, a wide gap and few dangling bonds. First learned NEP potentials quenched them from the melt at a median rate of about 20 K/ps and a chosen density, with springs against gas molecules, and the learned PET-MAD-S 1.6 annealed those. r²SCAN, in an earlier build of our DFT code, then aged each by keeping whichever of over 100 local disturbances lowered it, and r²SCAN+rVV10 relaxed it to zero stress. This record uses 4 of them.", "check_against_measurements": "This film and charge haven't been checked. In the method's main check, which it missed, singly charged ions' barriers in SiO₂ and As₂Se₃ were about a quarter too low. Six looser comparisons were from 56% too low to 31% too high, and four disputed or doubtful measurements were missed by factors of 2 to 9.", "known_errors": "Cells' barriers scatter by a median 21% of their mean. A missed chain leaves a barrier too high, and a missed site too low. Searched twice as hard from another seed, 11 barriers under 2.8 eV moved by a mean of 7% (37% at worst). Higher ones are usually too high: 11 moved by a mean of 12% (39% at worst), mostly downwards. The RPA, at r²SCAN's structures, differed from 113 full shells' barriers by a mean of 4%, and VASP's r²SCAN from 14 barriers by 1%. In cells four times as large, 9 barriers at charge +1 moved by a mean of 1.4%, and 3 other saddles weren't found again. Real films have rarer and deeper traps, and other defects, than a few small cells do.", "film_alone": {"atoms_in_a_cell": {"N": 64, "Si": 48}, "density_g_per_cm3": 3.08, "r²SCAN_permittivity_at_Γ_as_a_median_of_three_cells": {"static": 8.44, "optical": 4.11}, "gap_at_Γ_eV": {"r²SCAN": 3.44, "r²SCAN+rVV10": 3.4, "PBEsol": 2.91, "HSE06": 4.31, "DD-PBE0": 4.98}, "flaws_summed_over_these_cells": {"N with 4 bonds": 14, "N with 2 bonds": 8, "Si with 5 bonds": 6}}, "definitions": "A cell's barrier is the highest top on the lowest chain of hops found that takes the guest from its lowest site to a site at least 10 Å away, and counts from the lowest site. The search, in r²SCAN, pulled the guest from the low sites in many directions, ran elastic bands between some of them, converged the saddles that mattered, and relaxed to both sides of each. The other methods were run only at the first site and r²SCAN's one or two highest tops, so they can miss their own highest. It's that atom's own barrier, with no field and no other defect. The charge is the whole cell's, and the barrier has no correction for its images. The film's strain energy is that of its atoms as they stand, with the guest taken away, over the untouched film. Its lasting change compares the last site with the first, each emptied and relaxed. Two of the film's atoms count as bonded up to 0.33 Å over their covalent radii's sum, unless both are Si, Ge, B or P and they share two or more N, O or C neighbours. A bond is listed as broken or made only if their distance also changes by over 0.5 Å, and a metal's contacts with metals, Si or Ge aren't listed.", "this_charge's_mean_energy_over_the_stablest_at_mid-gap_eV": {"r²SCAN": 0.0, "HSE06": 0.0}, "mean_barrier_eV": {"r²SCAN": 4.27, "r²SCAN+rVV10": 4.28, "PBEsol": 3.84, "HSE06": 4.2, "DD-PBE0": 4.21}, "methods_spread_percent_of_r²SCAN's": 10, "methods_agree_on_the_cells'_order": false, "rates": {"about": "log₁₀ of the rate a second of such a move, from each method's mean barrier, with an assumed prefactor of 10¹³ a second, no field, and the film and the charge unchanged. An error of 0.2 eV is 1.5 powers of ten at 400 °C.", "100 °C": {"r²SCAN": -44.7, "r²SCAN+rVV10": -44.8, "PBEsol": -38.9, "HSE06": -43.7, "DD-PBE0": -43.9, "r²SCAN's_slowest_and_fastest_cells": [-52.1, -34.6]}, "400 °C": {"r²SCAN": -19.0, "r²SCAN+rVV10": -19.0, "PBEsol": -15.7, "HSE06": -18.4, "DD-PBE0": -18.5, "r²SCAN's_slowest_and_fastest_cells": [-23.1, -13.4]}}, "by_cell": {"cell 1": {"search": "10 paths that a learned potential proposed, 949 pulls (338 of them drawing together atoms of the film that had lost a bond) and 19 bands met 329 sites and 59 converged saddles, in 28,952 force calls, of which the last 7,708 gained little or nothing.", "barrier_eV": {"r²SCAN": 4.04, "r²SCAN+rVV10": 4.05, "PBEsol": 3.48, "HSE06": 3.92, "DD-PBE0": 3.94}, "r²SCAN": {"lowest_site": {"film's_bonds_changed": {"broken": {"Si–N": 6}, "made": {"Si–N": 5}}, "neighbours_Å": "N 2.12, N 2.23, N 2.25, Si 2.32, Si 2.46, N 2.46, N 2.48", "guest's_Bader_charge_e": 0.5, "cell's_moment_μB": 1.0, "guest's_Hirshfeld_moment_μB": 0.72, "highest_filled_level": {"over_the_film's_valence_edge_eV": 1.15, "share_on_the_guest": 0.65}, "lowest_empty_level": {"over_the_film's_valence_edge_eV": 2.18, "share_on_the_guest": 0.56}, "film's_strain_energy_eV": 5.76, "atoms_within_3.6_Å_of_the_guest_xyz": "N -0.73 0.41 1.95; N 0.83 -1.98 0.59; N -1.60 -1.58 -0.21; Si 2.20 0.30 0.67; Si 0.42 2.41 -0.21; N 0.97 -0.17 -2.25; N -1.38 2.06 -0.15; Si -2.03 1.34 1.38; Si -0.67 -2.71 0.68; Si 0.61 1.01 2.88; N 2.08 0.17 2.40; Si 2.57 -1.03 -1.86; Si -3.23 -0.79 -0.28; N 3.24 -0.84 -0.28; N 1.43 2.48 -1.77; Si -1.91 -2.08 -1.89; N -2.75 -0.62 -1.97; Si 0.97 1.40 -3.02; N 3.13 1.72 0.36; N -3.44 0.37 0.97"}, "highest_top": {"distance_from_the_lowest_site_Å": 3.3, "film's_bonds_changed_since_then": {"broken": {"Si–N": 5}, "made": {"Si–N": 6, "Si–Si": 1}}, "neighbours_Å": "N 2.17, N 2.22, Si 2.24, N 2.24, N 2.27, N 2.31, Si 2.43, Si 2.59", "guest's_Bader_charge_e": 0.13, "cell's_moment_μB": 1.0, "guest's_Hirshfeld_moment_μB": 0.68, "highest_filled_level": {"over_the_film's_valence_edge_eV": 1.17, "share_on_the_guest": 0.49}, "lowest_empty_level": {"over_the_film's_valence_edge_eV": 2.26, "share_on_the_guest": 0.52}, "film's_strain_energy_eV": 5.09, "atoms_within_3.6_Å_of_the_guest_xyz": "N -1.02 1.69 -0.89; N -1.20 0.55 1.78; Si 0.19 -2.13 -0.67; N 1.72 1.22 -0.75; N -1.79 -0.98 -0.98; N 0.64 -1.86 1.21; Si 1.53 -0.31 -1.86; Si -1.75 0.50 -1.84; Si -0.81 -1.33 2.07; Si 0.48 2.46 -0.81; N 0.67 2.73 0.99; Si -0.43 2.14 2.08; N 0.99 -2.12 -2.17; N -0.73 0.41 -3.24; N 3.02 -1.03 -1.38"}, "hops": [{"top_eV": 4.04, "neighbours_at_the_top_Å": "N 2.17, N 2.22, Si 2.24, N 2.24, N 2.27, N 2.31, Si 2.43, Si 2.59", "next_site_eV": 2.24, "neighbours_there_Å": "N 1.99, N 2.10, N 2.30, N 2.38, Si 2.39, Si 2.41, N 2.44", "guest_moves_Å": 3.1, "film's_largest_move_Å": 2.3, "lesser_sites_passed": 8}, {"top_eV": 3.23, "neighbours_at_the_top_Å": "N 2.06, N 2.20, N 2.23, Si 2.28, Si 2.58", "next_site_eV": 1.74, "neighbours_there_Å": "N 2.20, N 2.25, N 2.37, Si 2.38, N 2.42, Si 2.59, N 2.63", "guest_moves_Å": 3.5, "film's_largest_move_Å": 0.9, "lesser_sites_passed": 3}, {"top_eV": 3.51, "neighbours_at_the_top_Å": "N 2.19, N 2.23, N 2.26, Si 2.29, N 2.63, N 2.68, Si 2.88", "next_site_eV": 0.77, "neighbours_there_Å": "N 2.02, N 2.16, Si 2.22, N 2.39, N 2.40", "guest_moves_Å": 3.8, "film's_largest_move_Å": 1.8, "lesser_sites_passed": 6}, {"top_eV": 2.46, "neighbours_at_the_top_Å": "N 1.98, Si 2.23, N 2.33, N 2.34, N 2.53", "next_site_eV": 1.79, "neighbours_there_Å": "N 2.05, N 2.11, Si 2.30, Si 2.35, N 2.44, N 2.77", "guest_moves_Å": 2.0, "film's_largest_move_Å": 1.2, "lesser_sites_passed": 1}, {"top_eV": 3.51, "top_is": "the highest point of a pull or a band, as no saddle converged", "neighbours_at_the_top_Å": "N 1.96, N 2.11, N 2.20, N 2.34, Si 2.56", "next_site_eV": 1.82, "neighbours_there_Å": "N 1.93, N 2.16, N 2.20, N 2.30, Si 2.32, Si 2.43", "guest_moves_Å": 3.2, "film's_largest_move_Å": 1.5, "lesser_sites_passed": 3}, {"top_eV": 3.46, "neighbours_at_the_top_Å": "N 2.17, N 2.18, N 2.25, Si 2.27, N 2.43, Si 2.53, N 2.60", "next_site_eV": 2.56, "neighbours_there_Å": "N 2.08, N 2.09, N 2.16, N 2.25, Si 2.31, Si 2.52", "guest_moves_Å": 1.5, "film's_largest_move_Å": 1.5, "lesser_sites_passed": 1}], "film's_bonds_changed_at_the_end": {"broken": {"Si–N": 11}, "made": {"Si–N": 11}}, "lasting_change_in_the_film_eV": -1.98}}, "cell 2": {"search": "15 paths that a learned potential proposed, 502 pulls (166 of them drawing together atoms of the film that had lost a bond) and 24 bands met 168 sites and 61 converged saddles, in 17,595 force calls, of which the last 7,544 gained little or nothing.", "barrier_eV": {"r²SCAN": 3.53, "r²SCAN+rVV10": 3.54, "PBEsol": 3.58, "HSE06": 3.51, "DD-PBE0": 3.51}, "r²SCAN": {"lowest_site": {"film's_bonds_changed": {"broken": {"Si–N": 3}}, "neighbours_Å": "N 2.12, N 2.13, N 2.14, Si 2.35, Si 2.43, Si 2.46, N 2.55, N 2.69", "guest's_Bader_charge_e": -0.01, "cell's_moment_μB": 1.0, "guest's_Hirshfeld_moment_μB": 0.63, "highest_filled_level": {"over_the_film's_valence_edge_eV": 0.93, "share_on_the_guest": 0.43}, "lowest_empty_level": {"over_the_film's_valence_edge_eV": 2.12, "share_on_the_guest": 0.48}, "film's_strain_energy_eV": 5.87, "atoms_within_3.6_Å_of_the_guest_xyz": "N -0.29 -2.08 -0.34; N -1.55 1.43 0.31; N 1.32 1.55 -0.65; Si -1.85 -1.41 -0.37; Si -1.19 0.33 -2.09; Si 1.07 -0.93 -2.02; N 1.07 1.07 2.04; N 2.01 -1.51 0.98; Si 0.62 -2.64 1.00; Si 2.41 0.01 1.80; Si 2.86 0.88 -0.89; N 0.05 -0.21 -3.20; N -0.31 -2.16 2.35; N -2.45 -0.89 -1.92; Si -2.63 1.16 1.60; Si 1.11 3.14 -0.15; N 2.79 -0.62 -1.77; Si -1.76 2.78 -0.76; Si -0.14 1.01 3.29; N -1.63 2.00 -2.29"}, "highest_top": {"distance_from_the_lowest_site_Å": 7.5, "film's_bonds_changed_since_then": {"broken": {"Si–N": 4}, "made": {"Si–N": 4}}, "neighbours_Å": "N 2.06, N 2.15, N 2.18, Si 2.26, Si 2.27, N 2.28", "guest's_Bader_charge_e": 0.22, "cell's_moment_μB": 1.0, "guest's_Hirshfeld_moment_μB": 0.66, "highest_filled_level": {"over_the_film's_valence_edge_eV": 1.5, "share_on_the_guest": 0.46}, "lowest_empty_level": {"over_the_film's_valence_edge_eV": 2.49, "share_on_the_guest": 0.49}, "film's_strain_energy_eV": 7.6, "atoms_within_3.6_Å_of_the_guest_xyz": "N -2.04 -0.27 -0.12; N 1.32 0.14 -1.69; N -0.58 2.05 0.44; Si 2.23 0.38 -0.15; Si 0.27 -2.21 0.44; N 1.01 0.51 1.98; Si -2.12 1.44 0.19; N 1.62 -2.18 1.56; Si 1.38 -0.95 2.69; Si 0.63 1.21 -2.93; N 0.17 -3.02 -1.22; Si -2.77 -1.59 -1.03; N 2.81 1.93 -0.07; N -1.07 0.99 -3.13; N -1.91 -1.63 -2.50"}, "hops": [{"top_eV": 1.96, "top_is": "the highest point of a pull or a band, as no saddle converged", "neighbours_at_the_top_Å": "N 1.91, N 2.23, N 2.26, N 2.41, Si 2.44, Si 2.46, Si 2.52", "next_site_eV": 0.48, "neighbours_there_Å": "N 1.86, N 1.97, N 2.40, Si 2.42, Si 2.45", "guest_moves_Å": 1.1, "film's_largest_move_Å": 1.4}, {"top_eV": 3.43, "neighbours_at_the_top_Å": "N 1.78, N 2.08, Si 2.32, Si 2.37, N 2.55", "next_site_eV": 1.19, "neighbours_there_Å": "N 1.80, Si 2.25, N 2.30, Si 2.32, N 2.43, N 2.68", "guest_moves_Å": 5.1, "film's_largest_move_Å": 1.0, "lesser_sites_passed": 9}, {"top_eV": 3.37, "neighbours_at_the_top_Å": "N 1.89, N 2.03, Si 2.21, Si 2.30, N 2.50, Si 3.20", "next_site_eV": 1.81, "neighbours_there_Å": "N 1.98, N 2.10, N 2.19, Si 2.25, Si 2.30, N 2.33", "guest_moves_Å": 2.4, "film's_largest_move_Å": 1.3, "lesser_sites_passed": 2}, {"top_eV": 3.53, "top_is": "the highest point of a pull or a band, as no saddle converged", "neighbours_at_the_top_Å": "N 2.06, N 2.15, N 2.18, Si 2.26, Si 2.27, N 2.28", "next_site_eV": 0.9, "neighbours_there_Å": "N 2.10, N 2.11, N 2.15, Si 2.27, N 2.37, Si 2.38, N 2.46, Si 2.52", "guest_moves_Å": 2.7, "film's_largest_move_Å": 1.3, "lesser_sites_passed": 5}, {"top_eV": 2.86, "top_is": "the highest point of a pull or a band, as no saddle converged", "neighbours_at_the_top_Å": "N 2.01, N 2.17, N 2.33, N 2.35, Si 2.36, Si 2.40, Si 2.49", "next_site_eV": 0.06, "neighbours_there_Å": "N 2.03, N 2.19, N 2.21, N 2.22, Si 2.24, Si 2.46", "guest_moves_Å": 2.5, "film's_largest_move_Å": 0.8, "lesser_sites_passed": 1}, {"top_eV": 3.5, "neighbours_at_the_top_Å": "N 2.12, N 2.20, Si 2.25, N 2.33, Si 2.34", "next_site_eV": 0.56, "neighbours_there_Å": "N 1.96, N 2.09, N 2.23, Si 2.27, Si 2.37, N 2.57", "guest_moves_Å": 3.6, "film's_largest_move_Å": 1.0, "lesser_sites_passed": 3}], "film's_bonds_changed_at_the_end": {"broken": {"Si–N": 3}, "made": {"Si–N": 3}}, "lasting_change_in_the_film_eV": 0.0}}, "cell 3": {"search": "14 paths that a learned potential proposed, 225 pulls and 12 bands met 159 sites and 43 converged saddles, in 11,020 force calls, of which the last 5,021 gained little or nothing.", "barrier_eV": {"r²SCAN": 4.7, "r²SCAN+rVV10": 4.72, "PBEsol": 4.24, "HSE06": 4.53, "DD-PBE0": 4.54}, "r²SCAN": {"lowest_site": {"film's_bonds_changed": "none", "neighbours_Å": "N 2.12, N 2.21, N 2.31, N 2.37, Si 2.37, Si 2.58", "guest's_Bader_charge_e": 0.25, "cell's_moment_μB": 1.0, "guest's_Hirshfeld_moment_μB": 0.8, "highest_filled_level": {"over_the_film's_valence_edge_eV": 1.39, "share_on_the_guest": 0.62}, "lowest_empty_level": {"over_the_film's_valence_edge_eV": 2.99, "share_on_the_guest": 0.43}, "film's_strain_energy_eV": 2.93, "atoms_within_3.6_Å_of_the_guest_xyz": "N 1.20 -0.58 1.64; N -1.06 0.24 -1.92; N -2.26 -0.31 0.37; N 1.21 -1.31 -1.55; Si 0.34 1.53 -1.77; Si -0.40 -1.30 -2.18; Si -1.77 -1.88 0.13; Si -0.09 -0.78 2.69; N -0.82 -2.30 1.84; N -1.27 -2.51 -1.42; N -1.01 0.66 2.98; N 1.76 2.42 -1.53; Si 2.05 -2.66 -0.80; Si 2.18 -0.37 -2.70; N 1.07 0.76 -3.25; Si -2.15 1.36 -2.48; Si -3.50 0.79 0.14"}, "highest_top": {"distance_from_the_lowest_site_Å": 10.4, "film's_bonds_changed_since_then": {"broken": {"Si–N": 1}, "made": {"Si–N": 1}}, "neighbours_Å": "N 2.17, Si 2.22, N 2.25, N 2.26, N 2.29, N 2.30, Si 2.51", "guest's_Bader_charge_e": 0.08, "cell's_moment_μB": 1.0, "guest's_Hirshfeld_moment_μB": 0.62, "highest_filled_level": {"over_the_film's_valence_edge_eV": 2.08, "share_on_the_guest": 0.51}, "film's_strain_energy_eV": 3.87, "atoms_within_3.6_Å_of_the_guest_xyz": "N 1.64 -1.36 0.43; Si -0.68 -0.40 -2.08; N -0.87 -1.89 -0.86; N 0.36 1.87 1.22; N -0.55 1.66 -1.48; N -2.24 0.27 0.45; Si -0.96 2.32 0.03; Si -2.30 -1.38 0.05; Si 0.50 -2.68 -0.08; Si 1.90 -0.88 2.05; N 0.44 -0.48 2.89; Si 2.79 -0.72 -0.88; Si 0.14 1.22 2.85; N 0.51 -0.84 -3.20; Si 0.59 2.61 -2.27"}, "hops": [{"top_eV": 2.87, "top_is": "the highest point of a pull or a band, as no saddle converged", "neighbours_at_the_top_Å": "N 2.02, N 2.02, N 2.21, Si 2.27, Si 2.29, Si 2.58, N 2.61", "next_site_eV": 1.19, "neighbours_there_Å": "N 2.01, N 2.07, N 2.12, Si 2.29, Si 2.34, N 2.41, Si 2.46", "guest_moves_Å": 3.5, "film's_largest_move_Å": 0.8, "lesser_sites_passed": 4}, {"top_eV": 2.56, "neighbours_at_the_top_Å": "N 1.86, N 2.02, Si 2.28, N 2.53, Si 2.73", "next_site_eV": 1.9, "neighbours_there_Å": "N 1.75, N 2.13, Si 2.31, Si 2.37, N 2.63", "guest_moves_Å": 1.2, "film's_largest_move_Å": 1.1}, {"top_eV": 2.53, "neighbours_at_the_top_Å": "N 1.76, N 2.12, N 2.30, Si 2.32, Si 2.47, N 2.76", "next_site_eV": 1.6, "neighbours_there_Å": "N 2.09, N 2.21, N 2.27, N 2.29, N 2.41, Si 2.42", "guest_moves_Å": 1.0, "film's_largest_move_Å": 1.8, "lesser_sites_passed": 1}, {"top_eV": 4.16, "neighbours_at_the_top_Å": "N 2.11, Si 2.34, N 2.46, Si 2.59", "next_site_eV": 2.29, "neighbours_there_Å": "N 2.16, N 2.19, N 2.20, Si 2.36, N 2.45, Si 2.55, N 2.71", "guest_moves_Å": 3.5, "film's_largest_move_Å": 0.4, "lesser_sites_passed": 5}, {"top_eV": 3.25, "neighbours_at_the_top_Å": "N 2.23, N 2.24, N 2.31, N 2.33, Si 2.41, N 2.61, Si 2.66, N 2.81", "next_site_eV": 2.82, "neighbours_there_Å": "N 2.24, N 2.29, N 2.30, N 2.31, Si 2.31, N 2.46, Si 2.51, Si 3.09", "guest_moves_Å": 1.2, "film's_largest_move_Å": 0.3}, {"top_eV": 4.7, "neighbours_at_the_top_Å": "N 2.17, Si 2.22, N 2.25, N 2.26, N 2.29, N 2.30, Si 2.51", "next_site_eV": 3.84, "neighbours_there_Å": "N 2.15, N 2.22, N 2.25, N 2.25, Si 2.30, Si 2.35, N 2.69", "guest_moves_Å": 2.4, "film's_largest_move_Å": 0.7, "lesser_sites_passed": 1}], "film's_bonds_changed_at_the_end": {"broken": {"Si–N": 1}, "made": {"Si–N": 1}}, "lasting_change_in_the_film_eV": 0.0}}, "cell 4": {"search": "8 paths that a learned potential proposed, 549 pulls (205 of them drawing together atoms of the film that had lost a bond) and 24 bands met 240 sites and 43 converged saddles, in 23,114 force calls, of which the last 7,654 gained little or nothing.", "barrier_eV": {"r²SCAN": 4.82, "r²SCAN+rVV10": 4.81, "PBEsol": 4.06, "HSE06": 4.85, "DD-PBE0": 4.85}, "r²SCAN": {"lowest_site": {"film's_bonds_changed": {"broken": {"Si–N": 2}, "made": {"Si–N": 1}}, "neighbours_Å": "N 2.12, N 2.24, N 2.31, N 2.35, Si 2.40, Si 2.62", "guest's_Bader_charge_e": 0.56, "cell's_moment_μB": 3.0, "guest's_Hirshfeld_moment_μB": 2.23, "highest_filled_level": {"over_the_film's_valence_edge_eV": 0.95, "share_on_the_guest": 0.52}, "lowest_empty_level": {"over_the_film's_valence_edge_eV": 2.49, "share_on_the_guest": 0.61}, "film's_strain_energy_eV": 2.92, "atoms_within_3.6_Å_of_the_guest_xyz": "N 0.05 -0.92 1.90; N 0.14 1.50 -1.66; N 1.70 1.47 0.52; N 0.99 -2.12 -0.26; Si -2.08 1.15 0.38; Si 1.04 0.10 -2.40; Si 0.30 -2.48 1.30; Si 0.94 2.65 -0.56; N -1.49 1.89 1.86; Si 0.26 -2.67 -1.75; N 2.73 0.21 -1.81; Si -1.41 2.11 -2.25; N 0.55 -1.54 -2.97; N -2.28 2.41 -0.79; Si 3.07 1.45 -0.70; Si 0.82 -0.42 3.34; Si 2.10 1.95 2.12"}, "highest_top": {"distance_from_the_lowest_site_Å": 8.9, "film's_bonds_changed_since_then": {"broken": {"Si–N": 4}, "made": {"Si–N": 3}}, "neighbours_Å": "N 1.94, N 1.96, N 2.22, Si 2.36, Si 2.38, N 2.67, Si 3.21", "guest's_Bader_charge_e": 0.65, "cell's_moment_μB": 3.0, "guest's_Hirshfeld_moment_μB": 1.65, "highest_filled_level": {"over_the_film's_valence_edge_eV": 1.96, "share_on_the_guest": 0.39}, "lowest_empty_level": {"over_the_film's_valence_edge_eV": 2.58, "share_on_the_guest": 0.41}, "film's_strain_energy_eV": 5.79, "atoms_within_3.6_Å_of_the_guest_xyz": "N 1.07 0.36 1.58; N -0.55 -0.87 -1.67; N -1.38 1.33 1.12; Si 0.23 1.94 1.32; Si 1.74 -0.34 -1.59; Si -0.01 -2.34 -1.18; N 1.65 -1.94 -0.80; Si -2.01 1.86 -0.48; N 0.43 2.94 -0.02; N -0.94 -2.87 0.11; N -2.74 0.48 -1.22; Si -1.79 -0.20 -2.50; Si -1.39 -2.34 1.69; Si -2.14 0.52 2.43; Si 2.33 1.34 2.13; N -2.53 -1.17 2.23; Si 0.12 3.10 -1.76"}, "hops": [{"top_eV": 2.97, "top_is": "the highest point of a pull or a band, as no saddle converged", "neighbours_at_the_top_Å": "N 2.06, N 2.10, N 2.13, N 2.27, Si 2.47, Si 2.49", "next_site_eV": 1.53, "neighbours_there_Å": "N 2.06, N 2.12, N 2.14, N 2.29, Si 2.37, Si 2.65", "guest_moves_Å": 1.5, "film's_largest_move_Å": 1.2, "lesser_sites_passed": 6}, {"top_eV": 4.59, "top_is": "the highest point of a pull or a band, as no saddle converged", "neighbours_at_the_top_Å": "N 2.13, N 2.20, N 2.33, Si 2.38, Si 2.39, N 2.79", "next_site_eV": 1.85, "neighbours_there_Å": "N 1.93, N 2.13, N 2.22, Si 2.46", "guest_moves_Å": 5.4, "film's_largest_move_Å": 1.1, "lesser_sites_passed": 5}, {"top_eV": 2.93, "top_is": "the highest point of a pull or a band, as no saddle converged", "neighbours_at_the_top_Å": "N 2.09, N 2.11, N 2.16, Si 2.46, N 2.75", "next_site_eV": 0.52, "neighbours_there_Å": "N 2.05, N 2.10, N 2.27, Si 2.35, N 2.40, N 2.40", "guest_moves_Å": 1.5, "film's_largest_move_Å": 0.9, "lesser_sites_passed": 2}, {"top_eV": 1.88, "top_is": "the highest point of a pull or a band, as no saddle converged", "neighbours_at_the_top_Å": "N 1.94, N 2.07, N 2.15, Si 2.47, Si 2.60", "next_site_eV": 0.28, "neighbours_there_Å": "N 2.05, N 2.07, N 2.37, Si 2.39, Si 2.46", "guest_moves_Å": 0.5, "film's_largest_move_Å": 0.7, "lesser_sites_passed": 2}, {"top_eV": 1.93, "neighbours_at_the_top_Å": "N 2.02, N 2.04, N 2.09, Si 2.48, N 2.54", "next_site_eV": 0.36, "neighbours_there_Å": "N 2.05, N 2.08, N 2.32, Si 2.38, Si 2.46", "guest_moves_Å": 0.0, "film's_largest_move_Å": 1.3, "lesser_sites_passed": 8}, {"top_eV": 4.82, "neighbours_at_the_top_Å": "N 1.94, N 1.96, N 2.22, Si 2.36, Si 2.38, N 2.67, Si 3.21", "next_site_eV": 3.76, "neighbours_there_Å": "N 2.20, N 2.21, N 2.23, Si 2.31, Si 2.37, N 2.53", "guest_moves_Å": 6.0, "film's_largest_move_Å": 1.5, "lesser_sites_passed": 6}], "film's_bonds_changed_at_the_end": {"broken": {"Si–N": 1}, "made": {"Si–N": 3}}, "lasting_change_in_the_film_eV": -0.13}}}, "doubts": ["Some of these results are doubtful; see the notes after them."], "notes_on_the_results": {"doubts": ["At the lowest site in cell 1, the guest binds to or undoes a flaw of the cell's own (N with 2 bonds, N with 4 bonds, Si with 5 bonds), which may hold some of the charge, and may be rarer in a real film.", "The highest top in cell 2 is the highest point of a pull or a band, as no saddle converged, so it's rough.", "At the lowest site in cell 2, the guest binds to or undoes a flaw of the cell's own (N with 2 bonds, N with 4 bonds), which may hold some of the charge, and may be rarer in a real film.", "In cell 2 the guest leaves the film damaged, so a lower way probably exists, which may be a collective one.", "At the lowest site in cell 3, the guest binds to or undoes a flaw of the cell's own (N with 2 bonds), which may hold some of the charge, and may be rarer in a real film.", "At the highest top in cell 4, the state in PBEsol has a moment of about 1 μB, but the structure was found with 3.", "At the lowest site in cell 4, the guest binds to or undoes a flaw of the cell's own (N with 2 bonds, N with 4 bonds), which may hold some of the charge, and may be rarer in a real film."]}, "run_times": ["further relaxations at one charge, in r²SCAN at the searches' cutoff, in our DFT code, 4 runs (113 atoms): 114 to 143 s each on one H100.", "a stretch of the search for hops, in r²SCAN at the searches' cutoff, in our DFT code, 9 runs (113 atoms): 794 to 4,226 s each on one H100.", "searches for saddles and their ends with a learned potential, and not DFT, 8 runs (113 atoms): 490 to 760 s each on one shared H100.", "saddles from proposed paths, in r²SCAN at the searches' cutoff, in our DFT code, 4 runs (113 atoms): 499 to 665 s each on one H100.", "bands that could complete a lower chain, in r²SCAN at the searches' cutoff, in our DFT code, 4 runs (113 atoms): 26 to 122 s each on one H100.", "single points in r²SCAN, with the search for lower states, in our DFT code, 15 runs (112 to 113 atoms): 34 to 724 s each on 8 vCPUs (AMD EPYC 9755).", "single points in r²SCAN, then r²SCAN+rVV10, then PBEsol, with the search for lower states, in our DFT code, 9 runs (113 atoms): 133 to 263 s each on 8 vCPUs (AMD EPYC 9755).", "single points in HSE06, then DD-PBE0, with the search for lower states, in our DFT code, 9 runs (113 atoms): 22 to 42 s each on one H100.", "relaxations of the film with the guest taken out, in r²SCAN at the searches' cutoff, in our DFT code, 4 runs (112 atoms): 182 to 341 s each on 4 vCPUs (AMD EPYC 9755)."]}